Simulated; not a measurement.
{"title": "Next cycle's ligand exchange, on α-cristobalite SiO₂(101) with 4.9 single silanols per nm²: first ZrCl₄ binds at O–H and loses Cl as HCl; then H₂O replaces the grafted group's Cl with OH, releasing HCl (three times); and in this step Ti(OMe)₄ monomer binds at the grafted group's O–H and loses OMe as MeOH", "sort": "next cycle's ligand exchange", "process": "Steps of this sort occur in a precursor's half-cycle of atomic layer deposition. These molecules and this surface are one of many combinations that were calculated for comparison, and need not be a working process.", "equation": "Zr–O–H* + Ti(OMe)₄ → Zr–O–Ti(OMe)₃* + MeOH", "notation": "A star marks what is bound to the surface. The atoms before a grafted atom count the surface's hydrogens that its ligands have taken, and it may be bonded to more. OMe is methoxo. Ti(OMe)₄ arrives as a monomer. Such compounds can form dimers or chains, and the energies leave out what it takes to part those.", "surface": "α-cristobalite SiO₂(101) with 4.9 single silanols per nm², carrying the product of O–H* + ZrCl₄ → O–ZrCl₃* + HCl, and then of O–ZrCl₃* + H₂O → O–ZrCl₂(OH)* + HCl, and then of O–ZrCl₂(OH)* + H₂O → O–ZrCl(OH)₂* + HCl, and then of O–ZrCl(OH)₂* + H₂O → O–Zr(OH)₃* + HCl. Its Zr atom is bonded to one O and one OH of the face's own", "molecules": ["ZrCl₄, zirconium tetrachloride", "H₂O, water", "Ti(OMe)₄, tetramethoxotitanium", "MeOH, methanol"], "series": [{"series": "on α-cristobalite SiO₂(101) with 4.9 single silanols per nm²: first ZrCl₄ binds at O–H and loses Cl as HCl; then H₂O replaces the grafted group's Cl with OH, releasing HCl (three times); and in this step TiL₄ binds at the grafted group's O–H and loses L as HL", "what_changes": "the ligand L", "here": "OMe (monomer)"}, {"series": "on α-cristobalite SiO₂(101) with 4.9 single silanols per nm², at a grafted M–OH: Ti(OMe)₄ monomer binds at O–H and loses OMe as MeOH", "what_changes": "the hydroxide or amide that is grafted beneath", "here": "Zr(OH)₃"}], "method": {"slab": "The slab was cut from the bulk crystal, with two sheets of tetrahedra. Its lowest layers are held at the bulk's places, and their cut bonds are capped with H. Its top was annealed with the learned potential PET-MAD-S 1.6, and r²SCAN+rVV10 then chose among several forms. The cell has r²SCAN+rVV10's own lattice constants. For this record DFT relaxed all but the 40 held atoms of the slab's 118 (ZrSi₃₂H₁₈O₆₇), in a periodic cell of 12.86 by 12.86 Å at 99° (1.63 nm²) that is 27.5 Å high. Any DFT that went into making the slab beforehand, as for its lattice constants, was done in our DFT code, another plane-wave PAW code.", "dft": "Plane-wave PAW DFT in VASP 6.6.1, with a cutoff of 500 eV, the Γ point alone, Gaussian smearing of 0.01 eV and a dipole correction. Each gas is one molecule in a box, at the same cutoff. The PAW datasets are VASP's C_GW_new, H_GW, O_GW_new, Si, Ti_sv_GW and Zr_sv_GW, whose projectors are applied in real space on slabs. Structures were converged on r²SCAN+rVV10's own forces, to 0.03 eV/Å unless a doubt says otherwise, by our optimiser, in which a learned potential only chooses the next point. Each energy is then a single point from a fresh start, with its total moment held at a whole number. Where a closed shell on a slab had orbitals that polarise easily, or a narrow gap, a start with opposed moments was tried too, and a triplet if that won, if the gap was narrow or, in r²SCAN+rVV10, if one atom had filled and empty levels close together. A molecule with a small gap was tried at other total moments. Other methods began from r²SCAN+rVV10's moments, and on a slab kept an open shell's total. The lowest state is given, and that search can miss a lower one. The values in HSE06-D3(BJ), rev-vdW-DF2 and RPBE are such single points on r²SCAN+rVV10's structures, and not those methods' own minima or saddles. RPBE has no dispersion term, so can put a state that dispersion binds, as it does a large adsorbed molecule, far too high. Short launches in RPBE start each run, seed its spins, and print the charges of r²SCAN+rVV10's orbitals, which they then hold still. Their energies and forces, of which VASP can warn, aren't used.", "search": "Paths were searched with the potential PET-MAD (PET-MAD-S 1.6, learned from r²SCAN without spin), with D3(BJ) added. From 8 choices of reacting atoms it relaxed 216 poses with the bonds half made, tried to climb from 32 of them to saddles, and drove the bonds from 20 other starts, and found 39 paths, repeats included. The choices were of these sorts: at an OH bonded to one Zr, with that group's own hydrogen; at an OH bonded to one Zr, with the proton of a neighbour, an OH bonded to one Zr. A second learned potential made 192 further searches for saddles and relaxed 200 poses of the adsorbed gas. The path that is given began as the second potential's proposal. 10 of the lowest paths were then tried in DFT. The record gives one that runs downhill from the gas if there is one, and otherwise the lowest, preferring those without side reactions. Each saddle has a negative curvature in DFT, and was followed down on both sides. A lower path, or another reaction altogether, may exist. Any barrier between the gas and the path's start wasn't searched for in DFT.", "zero_point_terms": "They are harmonic, from the vibrations of 12 atoms at and around the reacting bonds, with all the others held. Each is for r²SCAN+rVV10's own states, and needn't suit a method whose value is between others. None is given for a value whose free molecule isn't wholly among those atoms. DFT's are from central differences of 0.03 Å, which soften the turning of an X–H, so that a free H₂'s or HF's reads up to about 200i cm⁻¹. "}, "known_errors": ["This sort of step missed our check against measurements. Against 4 measured apparent activation energies, of silanes with silica's OH and of water with Al–CH₃, with zero-point terms added, r²SCAN+rVV10 was off by 0.27 eV on average (31% of their mean size), and too low in 2. On the same structures the error was 0.26 eV (30%) in HSE06-D3(BJ), 0.28 eV (33%) in rev-vdW-DF2, 0.48 eV (56%) in RPBE. Of 5 differences over 0.3 eV between those cases, r²SCAN+rVV10 had the right sign in 3, and was off by 0.45 eV (55%) on average. One reference was measured in supercritical CO₂, and one is our slope through two measured rates. No barrier of a metal precursor, or on a nitride, was checked. As a rough test of energies, one molecule's ligand exchanges in r²SCAN+rVV10 released this share of a whole cycle's measured heat, which includes the film's condensation: 72% for Al₂O₃. These checks, and any counts of repeated searches, are from calculations in our DFT code, another code. On our DFT code's structures for 81 cases, VASP's barriers and energies differed from that code's by a mean 0.016 eV in r²SCAN+rVV10 (1.4% of their mean size), by 0.009 eV or less in HSE06-D3(BJ) and RPBE (under 1%), and by 0.031 eV in rev-vdW-DF2 (3%). In the 38 quickest of 64 cases that were repeated whole, r²SCAN+rVV10's values differed by a median 0.013 eV (1%). But three of those searches ended with another path or site, and had values up to fourfold, or 1.5 eV, apart.", "In 97 random steps of this kind, searched with one potential, a second search with twice the tries found a path more than 0.1 eV lower, or one with no barrier, in 16, where barriers averaged 0.9 eV. Three slower ones hadn't ended, and neither search can find a mechanism that wasn't among its routes.", "In our DFT code, a finer k-mesh moved barriers and reaction energies by under 0.01 eV on average (under 1%), and by 0.17 eV at most.", "Energies are electronic ones, extrapolated to no smearing, with no zero-point, thermal or entropy terms and no spin–orbit coupling. They hold for this slab and coverage, and the slab's size wasn't varied for this case."], "doubts": ["Some of these results are doubtful; see the notes after them."], "reacting_bonds": {"site_and_mechanism": "at an OH bonded to one Zr, with that group's own hydrogen", "bonds_to_form": ["H118–O121", "Ti119–O116"], "bonds_to_break": ["O116–H118"], "bonds_free_to_break_or_stay": ["Ti119–O121"]}, "outcome": "One saddle was found on the path. The path's largest rise is from the adsorbed complex to the products apart.", "values": [{"quantity": "barrier", "definition": "The energy of the saddle less that of the adsorbed complex. The path itself starts 0.21 eV above the latter, and no barrier between those two was calculated.", "eV": {"r²SCAN+rVV10": 0.86, "HSE06-D3(BJ)": 0.84, "rev-vdW-DF2": 0.79, "RPBE": 0.66}, "agreement": "The slab's 3 methods with dispersion span 0.07 eV, or 8% of r²SCAN+rVV10's value.", "zero_point_term_to_add_eV": {"r²SCAN+rVV10": -0.12}}, {"quantity": "saddle's energy from the gas", "definition": "The energy of the saddle less that of the reactants apart. It's negative where the saddle lies below the gas's level.", "eV": {"r²SCAN+rVV10": -1.31, "HSE06-D3(BJ)": -1.13, "rev-vdW-DF2": -1.11, "RPBE": 0.21}, "agreement": "The slab's 3 methods with dispersion agree on the sign, and span 0.20 eV, or 15% of r²SCAN+rVV10's value. RPBE, without dispersion, has the opposite sign to r²SCAN+rVV10."}, {"quantity": "reverse barrier", "definition": "The energy of the saddle less that of the path's end.", "eV": {"r²SCAN+rVV10": 0.8, "HSE06-D3(BJ)": 0.84, "rev-vdW-DF2": 0.75, "RPBE": 0.66}, "agreement": "The slab's 3 methods with dispersion span 0.09 eV, or 11% of r²SCAN+rVV10's value.", "zero_point_term_to_add_eV": {"r²SCAN+rVV10": -0.13}}, {"quantity": "largest rise", "definition": "Each method's own largest rise from one state to a later one, between the reactants and the products, among the states that it calculated. In r²SCAN+rVV10 it's from the adsorbed complex to the products apart.", "eV": {"r²SCAN+rVV10": 1.33, "HSE06-D3(BJ)": 1.14, "rev-vdW-DF2": 1.17, "RPBE": 0.66}, "agreement": "The slab's 3 methods with dispersion span 0.19 eV, or 14% of r²SCAN+rVV10's value.", "zero_point_term_to_add_eV": {"r²SCAN+rVV10": -0.05}}, {"quantity": "adsorption energy", "definition": "The energy of the adsorbed complex less that of the reactants apart. It's negative where the gas binds, before it reacts. Only places near the reacting sites were searched.", "eV": {"r²SCAN+rVV10": -2.17, "HSE06-D3(BJ)": -1.97, "rev-vdW-DF2": -1.9, "RPBE": -0.45}, "agreement": "The slab's 3 methods with dispersion agree on the sign, and span 0.27 eV, or 12% of r²SCAN+rVV10's value. RPBE, without dispersion, has the same sign as r²SCAN+rVV10."}, {"quantity": "reaction energy", "definition": "The energy of the products apart less that of the reactants apart. It's negative where the step releases energy. The surface after was relaxed from this path's end, and may not be in its lowest form.", "eV": {"r²SCAN+rVV10": -0.84, "HSE06-D3(BJ)": -0.84, "rev-vdW-DF2": -0.73, "RPBE": -0.09}, "agreement": "The slab's 3 methods with dispersion agree on the sign, and span 0.11 eV, or 13% of r²SCAN+rVV10's value. RPBE, without dispersion, has the same sign as r²SCAN+rVV10."}, {"quantity": "reaction energy to the lowest product found", "definition": "The same equation's energy, to the lowest product of a separate search over sites and conformers, which a learned potential proposed and DFT relaxed. No path to that product was calculated. This case's series take this value. Its route or site, before it relaxed: at an OH on Zr, with the proton of a neighbour, an OH bonded to one Si and one Zr, with the protons on and beside the graft free to move. In it O104 is bonded to Si81 and Zr111; O105 is bonded to H108 and Si82; H108 is bonded to O105; O112 is bonded to H113 and Zr111; H113 is bonded to O112; O114 is bonded to H115, Ti119 and Zr111; H115 is bonded to O114; O116 is bonded to H118, Ti119 and Zr111; H118 is bonded to O116; Ti119 is bonded to O121, O131, O136, O116 and O114.", "eV": {"r²SCAN+rVV10": -1.42, "HSE06-D3(BJ)": -1.43, "rev-vdW-DF2": -1.23, "RPBE": -0.17}, "agreement": "The slab's 3 methods with dispersion agree on the sign, and span 0.20 eV, or 14% of r²SCAN+rVV10's value. RPBE, without dispersion, has the same sign as r²SCAN+rVV10."}, {"quantity": "reaction energy before anything leaves", "definition": "The energy of the path's end less that of the reactants apart.", "eV": {"r²SCAN+rVV10": -2.11, "HSE06-D3(BJ)": -1.97, "rev-vdW-DF2": -1.86, "RPBE": -0.45}, "agreement": "The slab's 3 methods with dispersion agree on the sign, and span 0.25 eV, or 12% of r²SCAN+rVV10's value. RPBE, without dispersion, has the same sign as r²SCAN+rVV10."}, {"quantity": "desorption energy of what leaves", "definition": "The energy of the products apart less that of the path's end. It includes the surface's relaxation afterwards, and no barrier to it was searched for.", "eV": {"r²SCAN+rVV10": 1.27, "HSE06-D3(BJ)": 1.14, "rev-vdW-DF2": 1.13, "RPBE": 0.36}, "agreement": "The slab's 3 methods with dispersion agree on the sign, and span 0.14 eV, or 11% of r²SCAN+rVV10's value. RPBE, without dispersion, has the same sign as r²SCAN+rVV10.", "zero_point_term_to_add_eV": {"r²SCAN+rVV10": -0.07}}], "rate_constants": {"about": "log₁₀ of rates in s⁻¹ over one saddle at one site, by harmonic transition-state theory. Each takes its method's energies, and r²SCAN+rVV10's quantum vibrations of the atoms that the zero-point terms cover, with those under 50 cm⁻¹ raised to that. The spread is that of the methods with dispersion. It isn't the whole error, since tunnelling, other paths, anharmonic motion and the other atoms' entropy are left out. None is given where a barrier is too low for the theory, or from a molecule that the method binds by under 3kT. They haven't been checked against measurements, and aren't rates of growth or etching.", "tables": [{"of": "From the adsorbed complex over the saddle. The molecule can desorb instead, so this doesn't rank gases by how readily they react. The products lie above this saddle, so the whole step can be far slower.", "rates": [{"celsius": 100, "log10_per_second": {"r²SCAN+rVV10": 3.0, "HSE06-D3(BJ)": 3.2, "rev-vdW-DF2": 4.0, "RPBE": 5.7}, "spread_in_decades": 1.0}, {"celsius": 200, "log10_per_second": {"r²SCAN+rVV10": 5.2, "HSE06-D3(BJ)": 5.3, "rev-vdW-DF2": 5.9, "RPBE": 7.3}, "spread_in_decades": 0.7}, {"celsius": 300, "log10_per_second": {"r²SCAN+rVV10": 6.6, "HSE06-D3(BJ)": 6.7, "rev-vdW-DF2": 7.2, "RPBE": 8.4}, "spread_in_decades": 0.6}, {"celsius": 400, "log10_per_second": {"r²SCAN+rVV10": 7.6, "HSE06-D3(BJ)": 7.7, "rev-vdW-DF2": 8.1, "RPBE": 9.1}, "spread_in_decades": 0.5}]}, {"of": "Backwards from the path's end over the saddle. The molecule can desorb instead, so this doesn't rank gases by how readily they react.", "rates": [{"celsius": 100, "log10_per_second": {"r²SCAN+rVV10": 3.6, "HSE06-D3(BJ)": 3.0, "rev-vdW-DF2": 4.3, "RPBE": 5.5}, "spread_in_decades": 1.3}, {"celsius": 200, "log10_per_second": {"r²SCAN+rVV10": 5.5, "HSE06-D3(BJ)": 5.1, "rev-vdW-DF2": 6.1, "RPBE": 7.0}, "spread_in_decades": 1.0}, {"celsius": 300, "log10_per_second": {"r²SCAN+rVV10": 6.8, "HSE06-D3(BJ)": 6.4, "rev-vdW-DF2": 7.3, "RPBE": 8.0}, "spread_in_decades": 0.9}, {"celsius": 400, "log10_per_second": {"r²SCAN+rVV10": 7.7, "HSE06-D3(BJ)": 7.4, "rev-vdW-DF2": 8.1, "RPBE": 8.8}, "spread_in_decades": 0.7}]}]}, "notes": ["In the search for the lowest product the protons around the graft could move. So its bridging O usually keeps an H, with a neighbouring group having lost one instead, and the graft can gain a further bond to the surface. The equation shows neither.", "HSE06-D3(BJ)'s exact exchange is on VASP's coarser grid (PRECFOCK = Fast). "], "states": {"about": "All of these are r²SCAN+rVV10's, unless a key names another method. An atom's number is its place in the cell, and a bonded neighbour is any atom within about 1.3 times the sum of the covalent radii, which at a saddle can be a mere contact. Energies count from the surface before the step, with any arriving gas far away. An imaginary wavenumber is from DFT's curvature along a direction that the optimiser's model gave, so its size is roughly a lower limit. Stiff vibrations are the harmonic ones above 1300 cm⁻¹, of the atoms around the reacting bonds alone. A slab's gap and edges are those of the whole thin slab at its k-points, surface states and underside included, so they aren't the material's own. Where a molecule has no bound empty level, its LUMO is a state of its box. The dipole is the whole cell's, and is positive where its positive end is on top. Bader's charges are from VASP's smooth valence density, in basins that critic2 found, and in tests lay up to 0.23 e from those of our DFT code (about 6% of Si's, and 10% of H's). ", "in_order": [{"state": "the surface before the step", "is": "a minimum", "lengths_Å": {"O116–H118": 0.96}, "stiff_vibrations_per_cm": [3800], "bonded_neighbours_Å": {"O116": "H118 0.96, Zr111 2.05", "H118": "O116 0.96"}, "bader_charges_e": {"O116": -1.35, "H118": 0.68}, "gap_eV": {"r²SCAN+rVV10": 6.41, "HSE06-D3(BJ)": 7.47}, "band_edges_from_the_vacuum_eV": {"r²SCAN+rVV10": {"highest_filled": -7.67, "lowest_empty": -1.26}, "HSE06-D3(BJ)": {"highest_filled": -8.6, "lowest_empty": -1.13}}, "dipole_e_Å": 0.38}, {"state": "the arriving gas", "is": "a molecule of TiC₄H₁₂O₄", "lengths_Å": {"Ti119–O121": 1.8}, "stiff_vibrations_per_cm": [1464, 1478, 1483, 2979, 3046, 3051], "bonded_neighbours_Å": {"Ti119": "O131 1.80, O136 1.80, O121 1.80, O126 1.80", "O121": "C120 1.40, Ti119 1.80"}, "bader_charges_e": {"Ti119": 2.24, "O121": -1.16}, "homo_lumo_gap_eV": {"r²SCAN+rVV10": 4.83, "HSE06-D3(BJ)": 6.11}}, {"state": "the adsorbed complex", "is": "a minimum off the path, the lowest that was found with the gas whole, which may lie at another site", "energy_eV": -2.17, "lengths_Å": {"Ti119–O121": 1.97, "O121–Zr111": 2.2, "Ti119–O116": 2.06}, "stiff_vibrations_per_cm": [1453, 1480, 1489, 3003, 3077, 3097, 3601], "bonded_neighbours_Å": {"Zr111": "O114 1.94, O98 2.00, O112 2.03, O116 2.12, O121 2.20, O104 2.50", "O116": "H118 0.97, Ti119 2.06, Zr111 2.12", "Ti119": "O126 1.80, O136 1.81, O131 1.88, O121 1.97, O116 2.06", "O121": "C120 1.43, Ti119 1.97, Zr111 2.20"}, "bader_charges_e": {"Zr111": 2.71, "O116": -1.32, "Ti119": 2.27, "O121": -1.23, "sum over the atoms from the gas": 0.04}, "gap_eV": {"r²SCAN+rVV10": 4.38, "HSE06-D3(BJ)": 5.7}, "dipole_e_Å": 0.45, "other_bonds_since_the_reactants": "Zr111–O121 formed"}, {"state": "the path's start", "is": "a minimum", "energy_eV": -1.95, "lengths_Å": {"H118–O121": 2.59, "Ti119–O116": 2.19, "O116–H118": 0.97, "Ti119–O121": 1.79}, "other_bonds_since_the_reactants": "Zr111–O126 formed"}, {"state": "the saddle", "is": "a saddle", "energy_eV": -1.31, "lengths_Å": {"H118–O121": 1.2, "Ti119–O116": 1.99, "O116–H118": 1.22, "Ti119–O121": 2.02}, "angles_deg": {"O116–H118–O121": 139, "Ti119–O121–H118": 76, "H118–O116–Ti119": 76, "O121–Ti119–O116": 69}, "imaginary_wavenumber_per_cm": 1047, "stiff_vibrations_per_cm": [1461, 1477, 1496, 1788, 3003, 3080, 3090], "bonded_neighbours_Å": {"O116": "H118 1.22, Ti119 1.99, Zr111 2.10", "H118": "O121 1.20, O116 1.22, Ti119 2.07", "Ti119": "O131 1.79, O136 1.82, O126 1.90, O116 1.99, O121 2.02, H118 2.07", "O121": "H118 1.20, C120 1.42, Ti119 2.02"}, "bader_charges_e": {"O116": -1.28, "H118": 0.64, "Ti119": 2.25, "O121": -1.2}, "gap_eV": {"r²SCAN+rVV10": 4.28, "HSE06-D3(BJ)": 5.63}, "dipole_e_Å": 0.87, "other_bonds_since_the_reactants": "Zr111–O126 formed"}, {"state": "the path's end", "is": "a minimum", "energy_eV": -2.11, "lengths_Å": {"H118–O121": 0.99, "Ti119–O116": 1.78, "O116–H118": 2.69, "Ti119–O121": 2.11}, "stiff_vibrations_per_cm": [1449, 1465, 1485, 1508, 3029, 3113, 3140, 3199], "bonded_neighbours_Å": {"O116": "Ti119 1.78, Zr111 2.11", "H118": "O121 0.99", "Ti119": "O116 1.78, O131 1.81, O136 1.89, O126 1.95, O121 2.11", "O121": "H118 0.99, C120 1.44, Ti119 2.11"}, "bader_charges_e": {"O116": -1.16, "H118": 0.71, "Ti119": 2.25, "O121": -1.28}, "gap_eV": {"r²SCAN+rVV10": 4.24, "HSE06-D3(BJ)": 5.59}, "dipole_e_Å": 0.76, "other_bonds_since_the_reactants": "Zr111–O126 formed"}, {"state": "the surface after the step", "is": "a minimum", "lengths_Å": {"Ti119–O116": 1.75}, "bonded_neighbours_Å": {"O116": "Ti119 1.75, Zr111 2.13", "Ti119": "O116 1.75, O131 1.79, O136 1.83, O126 1.88"}, "bader_charges_e": {"O116": -1.14, "Ti119": 2.2}, "gap_eV": {"r²SCAN+rVV10": 4.63, "HSE06-D3(BJ)": 5.93}, "band_edges_from_the_vacuum_eV": {"r²SCAN+rVV10": {"highest_filled": -6.94, "lowest_empty": -2.31}, "HSE06-D3(BJ)": {"highest_filled": -7.76, "lowest_empty": -1.84}}, "dipole_e_Å": 0.84, "other_bonds_since_the_reactants": "Zr111–O126 formed"}, {"state": "the leaving gas", "is": "a molecule of CH₄O", "lengths_Å": {"H118–O121": 0.96}, "stiff_vibrations_per_cm": [1368, 1466, 1488, 1501, 2982, 3037, 3104, 3794], "bonded_neighbours_Å": {"H118": "O121 0.96", "O121": "H118 0.96, C120 1.42"}, "bader_charges_e": {"H118": 0.61, "O121": -1.17}, "homo_lumo_gap_eV": {"r²SCAN+rVV10": 6.38, "HSE06-D3(BJ)": 7.04}}]}, "structures": {"about": "Positions in Å of the reacting groups and the atoms that hold them, with the vacuum along +z. The slab is periodic in its plane, so two bonded atoms may be printed a cell apart. The minima and saddles are r²SCAN+rVV10's.", "the path's start": "Zr111 2.71 11.47 15.49; O116 3.86 9.62 15.57; H118 3.34 8.89 15.93; Ti119 5.43 10.07 17.03; C120 5.36 6.97 17.18; O121 5.32 8.34 17.49; H122 4.94 6.78 16.18; H123 6.39 6.60 17.19; H124 4.78 6.41 17.92; C125 4.18 12.56 18.19; O126 4.13 11.52 17.21; H127 5.04 13.21 18.01; H128 4.27 12.12 19.19; H129 3.26 13.15 18.13; C130 6.98 10.16 19.60; O131 6.43 10.65 18.41; H132 8.07 10.30 19.59; H133 6.76 9.10 19.72; H134 6.58 10.71 20.46; C135 7.74 11.28 15.60; O136 6.52 10.53 15.61; H137 8.59 10.59 15.59; H138 7.80 11.93 16.48; H139 7.78 11.89 14.69", "the saddle": "Zr111 2.67 11.42 15.53; O116 3.78 9.64 15.67; H118 3.92 8.58 16.27; Ti119 5.26 10.02 16.94; C120 5.33 6.90 17.02; O121 4.60 8.12 17.15; H122 5.64 6.75 15.98; H123 6.21 6.93 17.66; H124 4.69 6.07 17.32; C125 4.61 12.76 17.91; O126 4.24 11.61 17.17; H127 5.29 13.39 17.32; H128 5.11 12.46 18.84; H129 3.71 13.34 18.15; C130 6.20 9.35 19.78; O131 6.10 9.94 18.52; H132 7.24 9.11 20.00; H133 5.61 8.43 19.82; H134 5.82 10.03 20.55; C135 7.78 11.18 15.85; O136 6.54 10.48 15.74; H137 8.59 10.52 15.54; H138 7.94 11.50 16.89; H139 7.75 12.06 15.20", "the path's end": "Zr111 2.78 11.38 15.54; O116 3.80 9.53 15.63; H118 5.57 7.53 15.33; Ti119 5.20 9.71 16.71; C120 6.87 6.97 16.77; O121 5.76 7.73 16.29; H122 7.77 7.18 16.18; H123 7.03 7.26 17.81; H124 6.63 5.90 16.72; C125 4.70 12.46 18.01; O126 4.45 11.49 17.02; H127 5.22 13.32 17.57; H128 5.32 12.03 18.81; H129 3.75 12.80 18.44; C130 4.63 9.14 19.61; O131 5.42 9.39 18.48; H132 5.26 9.18 20.51; H133 4.16 8.15 19.55; H134 3.84 9.89 19.71; C135 7.57 11.38 16.07; O136 6.66 10.35 15.68; H137 8.55 11.18 15.64; H138 7.67 11.44 17.17; H139 7.22 12.36 15.70"}, "notes_on_the_results": {"doubts": ["This path's product lies 0.6 eV above the lowest that was found in r²SCAN+rVV10, so the rise to it is this path's alone, and the step's may be far lower."]}, "run_times": ["search for the lowest product with the learned potential PET-MAD and D3(BJ), 5 runs (117 to 139 atoms): 646 to 948 s each on 16 vCPUs (AMD EPYC).", "first guesses at the step's saddles with the learned potential PET-MAD and D3(BJ), 5 runs (117 to 139 atoms): 393 to 599 s each on 16 vCPUs (AMD EPYC).", "relaxations with a learned potential, and not DFT, 6 runs (115 to 139 atoms): 25 to 68 s each on one shared H100.", "checks of the proposed structures with the learned potential PET-MAD and D3(BJ), 6 runs (117 to 139 atoms): 30 to 524 s each on 8 vCPUs (AMD EPYC, Intel Xeon).", "r²SCAN+rVV10 relaxation in VASP, with the learned potential PET-MAD choosing the steps, 31 runs (112 to 139 atoms): 310 to 2,002 s each on 32 vCPUs (AMD EPYC, Intel Xeon).", "r²SCAN+rVV10 single point in VASP, after a rough start in RPBE, 34 runs (112 to 139 atoms): 266 to 2,396 s each on 32 vCPUs (AMD EPYC, Intel Xeon).", "r²SCAN+rVV10 relaxation of a molecule in VASP, with the learned potential PET-MAD choosing the steps, 5 runs (3 to 21 atoms): 65 to 6,990 s each on 8 vCPUs (AMD EPYC, Intel Xeon).", "r²SCAN+rVV10 single point of a molecule in VASP, after a rough start in RPBE, 5 runs (3 to 21 atoms): 86 to 286 s each on 8 vCPUs (AMD EPYC, Intel Xeon).", "search for the step's paths with the learned potential PET-MAD and D3(BJ) (139 atoms): 3,589 s on 16 vCPUs (Intel Xeon).", "searches for saddles and their ends with a learned potential, and not DFT, 3 runs (139 atoms): 23 to 370 s each on one shared H100.", "turning groups about their bonds, with no energies: 2 s on 4 vCPUs (Intel Xeon).", "r²SCAN+rVV10 search for saddles and their ends in VASP, with the learned potential PET-MAD choosing the steps (139 atoms): 13,438 s on 32 vCPUs (AMD EPYC).", "relaxations with the learned potential PET-MAD and D3(BJ), 2 runs (133 atoms): 64 to 388 s each on 16 vCPUs (AMD EPYC, Intel Xeon).", "rev-vdW-DF2 single point in VASP, after a rough start in RPBE, 6 runs (118 to 139 atoms): 683 to 1,058 s each on 16 vCPUs (AMD EPYC, Intel Xeon).", "RPBE single point in VASP, after a rough start in RPBE, 6 runs (118 to 139 atoms): 466 to 698 s each on 16 vCPUs (AMD EPYC, Intel Xeon).", "HSE06-D3(BJ) single point in VASP, after a rough start in RPBE, 6 runs (118 to 139 atoms): 624 to 3,079 s each on 32 vCPUs (AMD EPYC, Intel Xeon).", "rev-vdW-DF2 single point of a molecule in VASP, after a rough start in RPBE, 2 runs (6 to 21 atoms): 28 to 176 s each on 8 vCPUs (AMD EPYC, Intel Xeon).", "RPBE single point of a molecule in VASP, after a rough start in RPBE, 2 runs (6 to 21 atoms): 24 to 66 s each on 8 vCPUs (AMD EPYC).", "HSE06-D3(BJ) single point of a molecule in VASP, after a rough start in RPBE, 2 runs (6 to 21 atoms): 32 to 141 s each on 8 vCPUs (AMD EPYC, Intel Xeon).", "r²SCAN+rVV10 force constants by finite differences in VASP, 5 runs (118 to 139 atoms): 1,983 to 11,452 s each on 32 vCPUs (AMD EPYC, Intel Xeon).", "r²SCAN+rVV10 force constants by finite differences in VASP, 2 runs (6 to 21 atoms): 934 to 7,071 s each on 8 vCPUs (AMD EPYC)."]}